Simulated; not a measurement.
{"formula": "AcAlIO6", "space_group": "P312", "property": "band gap", "method": {"name": "HSE06, without phonons or spin–orbit coupling", "program": "dft", "known_error": "We have no test on such magnets, and in our tests on 44 magnetic insulators of 3d metals HSE06 missed the measured gap by 0.7 eV on average."}, "notes": ["The least direct gap is taken within one spin.", "HSE06's band edges were sought on its k-mesh, at points where the ground state's bands lie at or near their edges, and where its own levels pointed to a narrower gap. So a place that symmetry doesn't fix is usually taken from those bands, and is only rough.", "HSE06 with spin–orbit coupling isn't set up here for magnets.", "Spin–orbit coupling, which is left out, may change this gap.", "Coordinates of k are in the reciprocal axes of the conventional cell.", "The remaining notes are on the crystal's structure and ground state.", "Without a U, r²SCAN can turn an insulating oxide or halide with moments into a metal.", "r²SCAN can give a metal moments that are too large, or that the real one lacks, and can choose the wrong order."], "caution": "The crystal's structure or ground state is in some doubt; see the notes after the results.", "values": {"band_gap_eV": 0.47, "gap_type": "between opposite spins", "valence_top_at": "near k = (0.67, −0.33, 0.47)", "conduction_bottom_at": "Γ", "least_direct_gap_eV": 3.57, "least_direct_gap_at": "Γ", "band_gap_with_spin_orbit_eV": null, "sizes_of_the_largest_moments_within_atomic_spheres_μB": {"O": 0.13, "I": 0.11}}, "structure": {"cell": {"a": 5.182, "c": 5.42}, "sites": [["Al", "1a", 0, 0, 0], ["Ac", "1d", "1/3", "2/3", 0.5], ["I", "1e", "2/3", "1/3", 0], ["O", "6l", 0.3218, 0.0414, 0.7969]], "relaxed_in": "r²SCAN", "starting_structure": "a calculated one from the Alexandria database"}, "ground_state": {"method": "r²SCAN", "program": "dft", "energy_above_hull_meV_per_atom": 76, "band_gap_eV": 0.0, "band_gap_with_spin_orbit_eV": 0.0, "magnetic_order": "ferromagnetic", "kind_of_order_is_decided_in_this_method": false}, "notes_on_the_results": {"notes": ["The valence top is in the majority spin, and the conduction bottom in the other.", "The remaining notes are on the crystal's structure and ground state.", "The magnetic order is undecided, since a rougher run with opposed spins, which are slight within the atomic spheres, ended near or below parallel spins and wasn't followed up."]}, "run_times": {"this_property": ["HSE06 single point with band energies (9 atoms, 135 k-points, bands at 5 k-points, spin-polarised): 2.3 min on 16 vCPUs (Intel Xeon)."]}}